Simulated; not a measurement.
{"material": "P-6m2 TaN(10-10) on Fm-3m LaH₂(111)", "family": "joints between two conductors", "design": {"substrate": "LaH2", "film": "TaN P-6m2", "fit": 1}, "method": "One abrupt interface between two stoichiometric slabs in vacuum, at 0 K, with the film strained to the substrate. Each crystal was relaxed beforehand in r²SCAN+rVV10 in VASP. The learned potential PET-MAD ranked its faces and endings, and with D3 chose the arrangement, and but for a ferromagnet set the film's thinning and inner displacements and each slab's far face, which DFT holds as they are. r²SCAN+rVV10 in our DFT code (PAW, 480 eV, dipole correction) relaxed up to 6 Å on each side of the interface, and the same atoms of each slab alone, for up to three pairs of endings. The values are those of the pair with the highest work of separation less what its two cuts cost in the potential.", "check_against_measurements": {"summary": "The works were compared with published values for 30 pairs. The 6 pairs of solid elements, whose values rest on estimated surface energies, were 0.27 J/m² off (root mean square), but the 24 of a metal on a carbide, nitride or boride, mostly measured as liquid drops and then raised by 28% (the median by which the solid metals' calculated surface energies exceed their liquids' measured surface tensions), were 1.3 J/m² too high on average, and their differences hardly beat predicting none (1.15 against 1.26 J/m²). The work functions of 41 faces, nearly all of elements, were 0.31 eV off, and 0.11 eV too low on average. Works between other compounds, and the distance, are unchecked. About a fifth of the library was added after this comparison: most of its magnets, ordered alloys and semimetals, every crystal of over 24 atoms, and those with Pr, Nd or a noble gas.", "properties": {"work of separation": {"bar": "missed, with an error in a change of 1.18 J/m², against a bar of 0.45 and 1.44 for predicting no change", "least_change_taken_as_resolved": "1.45 J/m²"}, "contact potential": {"bar": "missed, with an error in a change of 0.41 eV, against a bar of 0.30 and 0.82 for predicting no change", "least_change_taken_as_resolved": "0.45 eV"}}}, "warnings": ["Nothing tests whether the two crystals would react, or whether this interface could be grown. Other faces, endings or oxygen contents can give very different values."], "caution": "Some of these results are doubtful; see the notes after them.", "substrate": {"formula": "LaH2", "space_group": "Fm-3m", "lattice_lengths_A": [5.651, 5.651, 5.651], "face": "(111)", "cells_in_the_ending": 1, "outer_planes_before_relaxing": "H, La at 0.8 Å, H at 1.6 Å", "bare_work_function_eV": 2.58}, "film": {"formula": "TaN", "space_group": "P-6m2", "lattice_lengths_A": [2.931, 2.931, 2.881], "face": "(10-10)", "cells_in_the_ending": 1, "outer_planes_before_relaxing": "N, Ta at 0.8 Å, N at 2.5 Å", "bare_work_function_eV": 5.5}, "fit": "5 cells of TaN(10-10) on 3 of LaH₂(111), with [1-213] along [10-1], in 41.5 Å² and 86 atoms; the film is strained by +1.2% and −2.9% in the plane and +0.6% along its normal", "values": {"work_of_separation_J_per_m2": 2.14, "shortest_distance_across_A": 2.27, "contact_potential_eV": 2.92}, "standard_errors": {}, "definitions": {"work_of_separation_J_per_m2": "The energy to part the interface into two relaxed slabs, with the film still strained.", "shortest_distance_across_A": "The shortest distance between an atom of the substrate and one of the film.", "contact_potential_eV": "The film's work function less the substrate's, on the bare faces that join."}, "search": ["the learned potential PET-MAD, with D3's dispersion, relaxed 32 placings, and has a work of separation of 2.30 J/m² for this one", "LaH₂ ends, before relaxing and in one cell of its face, in H, La at 0.8 Å, H at 1.6 Å", "TaN ends, before relaxing and in one cell of its face, in N, Ta at 0.8 Å, N at 2.5 Å"], "other_endings": [], "bonding": "shortest distance across 2.27 Å (Ta–H, the film's atom first); contacts within 1.17 times their covalent radii and 0.7 Å of both atoms' shortest: Ta–H 2.4 per nm² at 2.27 Å, N–La 16.9 per nm² at 2.41–3.15 Å, Ta–La 2.4 per nm² at 3.05 Å", "structure": {"cell_A": [[3.996, 0.0, 0.0], [-1.998, 10.381, 0.0], [0.0, 0.0, 38.4]], "symbols": "H La H H La H H La H H La H H La H H La H H La H H La H H La H H La H H La H H La H Ta N Ta N Ta N Ta N Ta N Ta N Ta N Ta N Ta N Ta N Ta N Ta N Ta N Ta N Ta N Ta N Ta N Ta N Ta N Ta N Ta N Ta N Ta N Ta N Ta N", "substrate_atoms": 36, "positions_from_the_learned_potential_A": [[-0.0, 2.31, 7.3], [2.0, 10.38, 8.2], [1.99, 1.15, 8.92], [4.0, 0.0, 10.54], [2.0, 1.15, 11.39], [0.0, 2.31, 12.2], [2.0, 1.15, 13.84], [0.01, 2.31, 14.64], [-1.99, 10.36, 15.36], [0.05, 2.37, 17.1], [0.06, 0.06, 17.86], [2.07, 1.2, 17.0], [1.99, 5.77, 7.3], [2.0, 3.46, 8.2], [-0.01, 4.61, 8.92], [2.0, 3.46, 10.54], [0.0, 4.61, 11.39], [2.0, 5.77, 12.2], [-0.0, 4.61, 13.84], [1.99, 5.77, 14.59], [2.01, 3.48, 15.43], [2.0, 5.84, 16.98], [2.09, 3.47, 17.95], [0.04, 4.63, 17.22], [-0.0, 9.23, 7.3], [-0.0, 6.92, 8.2], [1.99, 8.07, 8.92], [-0.0, 6.92, 10.54], [2.0, 8.07, 11.39], [0.0, 9.23, 12.2], [2.0, 8.07, 13.84], [0.01, 9.22, 14.57], [-0.01, 6.93, 15.39], [0.02, 9.21, 17.02], [-0.01, 6.92, 17.89], [1.95, 8.11, 18.0], [3.53, 1.63, 31.1], [-0.47, 3.71, 30.24], [2.53, 2.67, 28.55], [2.53, 4.74, 27.7], [3.53, 1.63, 26.01], [-0.47, 3.7, 25.15], [2.53, 2.66, 23.46], [2.53, 4.74, 22.63], [1.51, 3.71, 20.95], [-0.49, 3.7, 20.14], [-0.47, 5.79, 31.1], [-0.47, 7.86, 30.24], [2.53, 6.82, 28.55], [-1.47, 8.89, 27.7], [-0.47, 5.78, 26.01], [-0.47, 7.85, 25.15], [2.54, 6.82, 23.45], [-1.46, 8.89, 22.61], [1.56, 7.85, 20.86], [-0.42, 7.84, 20.16], [1.53, 3.71, 31.1], [1.53, 5.78, 30.24], [0.53, 4.74, 28.55], [0.53, 6.82, 27.7], [1.53, 3.7, 26.01], [1.53, 5.78, 25.15], [0.53, 4.74, 23.46], [0.55, 6.82, 22.61], [-0.47, 5.76, 20.9], [1.51, 5.77, 20.08], [-0.47, 9.94, 31.1], [1.53, 1.63, 30.24], [0.53, 0.59, 28.55], [0.53, 2.67, 27.7], [-0.47, 9.93, 26.01], [1.53, 1.62, 25.15], [0.54, 0.58, 23.44], [0.53, 2.65, 22.62], [3.52, 1.64, 20.86], [1.52, 1.63, 20.05], [1.53, 7.86, 31.1], [1.53, 9.94, 30.24], [0.53, 8.9, 28.55], [2.53, 0.59, 27.7], [1.53, 7.85, 26.01], [1.53, 9.93, 25.15], [0.54, 8.89, 23.44], [2.54, 0.59, 22.61], [-0.44, 9.93, 20.89], [1.56, 9.94, 20.15]], "relaxed_positions_A": [[-0.0, 2.31, 7.3], [2.0, 10.38, 8.2], [1.99, 1.15, 8.92], [4.0, 0.0, 10.54], [2.0, 1.15, 11.39], [0.0, 2.31, 12.2], [2.0, 1.15, 13.84], [-0.02, 2.31, 14.65], [-2.03, 10.36, 15.37], [-0.08, 2.35, 17.17], [-0.08, 0.03, 17.85], [1.92, 1.19, 16.82], [1.99, 5.77, 7.3], [2.0, 3.46, 8.2], [-0.01, 4.61, 8.92], [2.0, 3.46, 10.54], [0.0, 4.61, 11.39], [2.0, 5.77, 12.2], [0.0, 4.61, 13.84], [1.97, 5.8, 14.6], [1.97, 3.49, 15.46], [1.88, 5.83, 17.02], [1.92, 3.52, 17.95], [-0.09, 4.62, 17.26], [-0.0, 9.23, 7.3], [-0.0, 6.92, 8.2], [1.99, 8.07, 8.92], [-0.0, 6.92, 10.54], [2.0, 8.07, 11.39], [0.0, 9.23, 12.2], [2.0, 8.07, 13.84], [-0.02, 9.21, 14.62], [-0.03, 6.93, 15.39], [-0.08, 9.21, 17.15], [-0.14, 6.93, 17.87], [1.81, 8.01, 18.58], [3.7, 1.6, 31.13], [-0.29, 3.67, 30.26], [2.7, 2.64, 28.58], [2.7, 4.71, 27.72], [3.71, 1.59, 26.04], [-0.29, 3.67, 25.18], [2.71, 2.63, 23.5], [2.71, 4.71, 22.65], [1.7, 3.67, 21.0], [-0.31, 3.66, 20.17], [-0.29, 5.75, 31.13], [-0.29, 7.83, 30.26], [2.7, 6.79, 28.58], [-1.29, 8.86, 27.72], [-0.29, 5.75, 26.04], [-0.29, 7.82, 25.18], [2.71, 6.79, 23.47], [-1.28, 8.86, 22.6], [1.73, 7.82, 20.84], [-0.26, 7.8, 20.19], [1.7, 3.68, 31.13], [1.7, 5.75, 30.26], [0.71, 4.71, 28.58], [0.7, 6.79, 27.72], [1.71, 3.67, 26.04], [1.71, 5.75, 25.18], [0.71, 4.72, 23.49], [0.72, 6.79, 22.61], [-0.29, 5.72, 20.93], [1.7, 5.7, 20.12], [-0.29, 9.91, 31.13], [1.7, 1.6, 30.26], [0.71, 0.56, 28.58], [0.7, 2.63, 27.72], [-0.29, 9.9, 26.04], [1.71, 1.59, 25.18], [0.71, 0.55, 23.48], [0.7, 2.62, 22.65], [3.7, 1.62, 20.92], [1.71, 1.61, 20.12], [1.7, 7.83, 31.13], [1.7, 9.9, 30.26], [0.71, 8.86, 28.58], [2.7, 0.56, 27.72], [1.71, 7.82, 26.04], [1.71, 9.9, 25.18], [0.72, 8.85, 23.47], [2.7, 0.55, 22.62], [-0.28, 9.91, 20.93], [1.72, 9.95, 20.2]], "largest_force_eV_per_A": 0.043}, "notes_on_the_results": {"warnings": ["The interface has rearranged, moving an atom of H in LaH₂ by 1.9 Å. The work includes that, and another search could end elsewhere."]}, "run_times": ["structure search with the learned potential PET-MAD and D3 (86 atoms): 168 s on 16 vCPUs (AMD EPYC).", "r²SCAN+rVV10 relaxation of a slab in our DFT code, 3 runs (36 to 86 atoms): 21 to 181 s each on 16 vCPUs (AMD EPYC).", "r²SCAN+rVV10 single point of a slab in our DFT code, 3 runs (36 to 86 atoms): 21 to 99 s each on 16 vCPUs (AMD EPYC)."]}